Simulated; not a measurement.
{"formula": "Na3LiU2Te6", "space_group": "C2/m", "property": "orbital make-up of the electronic states", "method": {"name": "r²SCAN+rVV10, with Löwdin's projections of the states", "program": "our DFT code", "known_error": "In our tests on 61 crystals, our DFT code and VASP agreed within 0.05 eV on a centre and 1 point on a share nine times in ten, but another choice of orbitals often changes a share by 10 to 60% of itself, and typically moves a centre by 0.1 eV, or by 0.3 for an early metal's d and 0.7 for a metal's p."}, "notes": ["Our DFT code projects the states on free atoms' orbitals, made orthogonal by Löwdin's method, and our own script averages over energy, so counts and shares are approximate.", "A shell's centre is the mean energy of the middle 80% of its filled states, over all its element's atoms, and its marks are the means around their 10% and 90% points. Its count includes its share of the bonds, so a formally empty shell has one too.", "Energies are from the valence-band top, and states are counted down to −12 eV, or −17 for U 6d, Te 5s and Te 5p. A shell may have gaps between its marks, so its centre is a mean and needn't be a level. Weight in a distant band can pull a mark far out, and the centre too.", "In reality the 5f states of U are much changed by spin–orbit coupling and by correlation, which are left out, so their figures are only a rough guide.", "The shares of the highest filled and the lowest empty state are means over any states that are degenerate with them. Those within 0.3 eV can differ, since a flatter band nearby can outweigh that state.", "The rest of the states lies in shells that aren't named, such as most elements' outer s, or in no orbital, as between the atoms. Most metals' empty p shells aren't projected on, so their neighbours' counts and shares take in part of that weight.", "The d shell of U is wide enough to take in part of the neighbours' states, so its weight in the filled states can be too high.", "These states are calculated without spin–orbit coupling, which would split Te 5p.", "The remaining notes are on the crystal's structure and ground state.", "A partly filled 5f shell has several states in r²SCAN, and a calculation can end in one that is up to 0.1 eV per atom above the lowest, with another gap and another ranking of the magnetic orders.", "The ground state's moments on uranium are the spins alone, without the orbital moments that spin–orbit coupling brings. The real moments on uranium, and their order, may be quite different, or they may vanish.", "r²SCAN+rVV10 can choose the wrong magnetic order, or give one to a crystal that really has none."], "caution": "The crystal's structure or ground state is in some doubt; see the notes after the results.", "values": {"filled_shells": {"U 6d": {"electrons_per_atom": 2.4, "centre_eV": null, "lower_mark_eV": null, "upper_mark_eV": -1.4}, "U 5f": {"electrons_per_atom": 3.0, "centre_eV": -0.67, "lower_mark_eV": -1.8, "upper_mark_eV": -0.1}, "Te 5s": {"electrons_per_atom": 1.7, "centre_eV": -10.44, "lower_mark_eV": -10.8, "upper_mark_eV": -9.6}, "Te 5p": {"electrons_per_atom": 4.6, "centre_eV": -2.01, "lower_mark_eV": -3.3, "upper_mark_eV": -1.0}}, "shares_within_0.3_eV_of_the_valence_band_top_percent": {"U 5f": 84, "Te 5p": 8, "U 6d": 5, "Te 5s": 1, "the rest": 1}, "shares_within_0.3_eV_of_the_conduction_band_bottom_percent": {"U 5f": 64, "Te 5p": 29, "U 6d": 4, "Te 5s": 1, "the rest": 2}, "shares_of_the_highest_filled_state_percent": {"U 5f": 78, "Te 5p": 13, "U 6d": 6, "Te 5s": 1, "the rest": 1}, "shares_of_the_lowest_empty_state_percent": {"U 5f": 69, "Te 5p": 24, "U 6d": 4, "Te 5s": 1, "the rest": 2}}, "structure": {"cell": {"a": 7.616, "b": 13.259, "c": 7.798, "beta": 109.08}, "sites": [["Na", "2a", 0, 0, 0], ["Na", "4g", 0, 0.3342, 0], ["Li", "2d", 0, 0.5, 0.5], ["U", "4h", 0, 0.1668, 0.5], ["Te", "4i", 0.2399, 0, 0.7363], ["Te", "8j", 0.2468, 0.3314, 0.7325]], "relaxed_in": "r²SCAN+rVV10", "starting_structure": "a calculated one from the Alexandria database"}, "ground_state": {"method": "r²SCAN+rVV10", "program": "our DFT code", "energy_above_hull_meV_per_atom": 11, "magnetic_order": "antiferromagnetic"}, "notes_on_the_results": {"notes": ["Part of U 6d lies far down, among the s bands, which pull its lower mark down to −10.5 eV, and can pull its centre too, which comes out at −3.33 eV, so neither is given as a value.", "The remaining notes are on the crystal's structure and ground state.", "The ground state's band edges weren't searched for again with spin–orbit coupling, so its gap with that may be too wide.", "In r²SCAN+rVV10, a gap as narrow as this crystal's is often half the real one, or less."]}, "run_times": {"this_property": ["Our DFT code, r²SCAN+rVV10 single point with density of states (24 atoms, 36 k-points, 288-point k-mesh for the density of states, spin-polarised): 1.7 min on 16 vCPUs (AMD EPYC)."]}}